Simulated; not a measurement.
{"material": "CaSi on β-Ga₂O₃(001)", "family": "contacts to zinc oxide and gallium oxide", "design": {"semiconductor": "beta-Ga2O3", "face": "(001)", "contact": "CaSi"}, "name": "CaSi on β-Ga₂O₃(001)", "semiconductor": "beta-Ga2O3", "semiconductor_face": "(001)", "contact": "CaSi", "contact_structure": "CrB type", "contact_space_group": "Cmcm", "spin": "none, so any magnetic order is left out", "terminating_element": null, "segregated_element": null, "method": "Periodic cells of alternating semiconductor and contact, each with two interfaces and its own orientation of the contact, which takes the strain. The learned potential PET-MAD chose each cell's endings and arrangement. The DFT code then relaxed all but the semiconductor's middle in r²SCAN (PAW, 480 eV). A barrier joins r²SCAN's Fermi level to the bulk's HSE06 band edges through the electrostatic potential in that middle. It and the interface energy are means of the cell's two interfaces. The interface energy is against the bulk semiconductor and the strained contact, whose strain energy is the learned potential's, at the chemical potentials given, which are in the middle of any range that is left free, and against the pure element for any added atoms. That with no reservoir has each cell at the potentials that favour it least, of those that the two crystals allow. A relaxation has settled once its forces are under 0.12 eV/Å and the next step promises under 0.03 eV, or once they are under 0.35 eV/Å and two steps have gained under 0.03 eV.", "check_against_measurements": {"summary": "This method failed its comparison with measurements on such contacts. Against published electron barriers of 28 contacts on ZnO and β-Ga₂O₃, it was 0.57 eV off (root mean square), and 0.28 eV too low on average. The difference between two contacts was 0.75 eV off, which is worse than the 0.25 eV of predicting none, as it makes barriers vary with the metal far more than measured ones do. Compounds and interface energies are unchecked. That comparison came before the search was made to favour stoichiometric faces, and a rerun of most of its cases was still worse than predicting none. The calculated gaps of ZnO and β-Ga₂O₃ are only 2.50 and 4.19 eV, against a measured 3.35 (as quoted in Allen's thesis, University of Canterbury, 2008) and 4.88 (as quoted by Mock et al., Physical Review B 96, 245205, 2017), so hole barriers are probably too low. So these values are this method's, and aren't known to be a real contact's.", "properties": {}}, "notes": ["every interface is clean and at 0 K; the search lets the outer 3 to 4 Å of each crystal mix, which for a reactive metal can take up most or all of the contact, as that may be only 11 Å thick", "the search is short and can miss the lowest arrangement, and the barriers have no image lowering or band bending", "the k-mesh is shifted to leave out the zone's centre, so states at a band's very edge aren't sampled; a negative barrier means that the Fermi level lies in the band, and its size is rough", "in choosing the cells, any more or less O than a stoichiometric face has was priced at whichever end of the semiconductor's range of chemical potentials favours it least"], "caution": "Some of these results are doubtful; see the notes after them.", "electron_barrier_eV": 0.06, "hole_barrier_eV": 4.13, "hse06_band_gap_eV": 4.19, "interface_energy_J_per_m2": -3.12, "interface_energy_with_no_reservoir_J_per_m2": -0.73, "values_are": "means over the cells", "cells_without_a_result": 0, "barrier_standard_error_eV": 0.41, "barrier_standard_error_is": "from the difference between a cell's two interfaces", "chemical_potentials_against_the_elements_eV": {"Ga": -2.61, "O": -1.74, "Ca": -0.61, "Si": -0.61}, "cells": [{"contact_face": "(010)", "contact_strains_percent": [6.5, -1.4], "area_angstrom2": 55.9, "formula": "Ca18Ga48O81Si12", "electron_barrier_eV": 0.21, "hole_barrier_eV": 3.98, "interface_energy_J_per_m2": -3.69, "rough_electron_barriers_at_the_semiconductors_upper_and_lower_faces_from_the_field_in_its_middle_eV": [1.03, -0.61], "k_mesh": [4, 4, 1], "largest_force_eV_per_angstrom": 0.095, "relaxation_settled": true, "thickest_mixed_layer_angstrom": 1.7, "contact_atoms": 30, "contact_atoms_over_3.6_angstrom_from_the_semiconductors": 13, "structure_from_the_learned_potential": {"lattice_angstrom": [[-1.519, 6.128, 0.0], [-9.115, 0.0, 0.0], [-0.102, 2.776, 37.227]], "species": ["Si", "Si", "Si", "Ca", "O", "Ca", "Ca", "Ca", "Ca", "Ca", "O", "O", "O", "O", "O", "O", "Ga", "Ga", "Ga", "O", "O", "O", "Ga", "Ga", "Ga", "O", "O", "O", "O", "O", "O", "Ga", "Ga", "Ga", "O", "O", "O", "Ga", "Ga", "Ga", "O", "O", "O", "O", "O", "O", "Ga", "Ga", "Ga", "O", "O", "O", "Ga", "Ga", "Ga", "O", "O", "O", "O", "O", "O", "Ga", "Ga", "Ga", "O", "O", "O", "Ga", "Ga", "Ga", "O", "O", "O", "O", "O", "O", "Ga", "Ga", "Ga", "O", "O", "O", "Ga", "Ga", "Ga", "O", "O", "O", "O", "O", "O", "Ga", "Ga", "Ga", "O", "O", "O", "Ga", "Ga", "Ga", "O", "O", "O", "O", "O", "O", "Ga", "Ga", "Ga", "O", "O", "O", "Ga", "Ga", "Ga", "O", "O", "O", "O", "O", "O", "Ga", "Ga", "Ga", "O", "O", "O", "Ga", "Ga", "Ga", "O", "O", "O", "O", "O", "O", "Ca", "Ca", "Ca", "Ca", "O", "Ca", "O", "Ca", "Si", "Si", "Si", "Si", "Si", "Si", "Ca", "Ca", "Ca", "Ca", "Ca", "Ca", "Si", "Si", "Si"], "cartesian_positions_angstrom": [[-3.204, 3.109, -15.129], [-6.749, 5.452, -15.012], [-8.618, 1.169, -14.996], [-9.603, 4.095, -14.22], [-9.052, 0.03, -13.767], [-6.046, 2.944, -13.695], [-3.132, 4.936, -12.723], [-3.208, 1.71, -12.237], [-7.569, 5.651, -12.169], [-8.947, 1.595, -12.09], [-1.536, 3.404, -12.066], [-7.62, 3.48, -11.969], [-4.616, 3.469, -11.977], [-1.558, 0.283, -10.94], [-4.543, 0.268, -10.793], [-7.61, 0.235, -10.736], [-1.519, 3.383, -10.192], [-4.621, 3.351, -10.141], [-7.58, 3.334, -10.107], [-3.051, 2.365, -9.942], [-9.133, 2.348, -9.872], [-6.093, 2.37, -9.734], [-3.038, 0.431, -9.544], [-9.111, 0.422, -9.467], [-6.078, 0.5, -9.438], [-1.542, 4.694, -8.91], [-4.55, 4.711, -8.904], [-7.601, 4.721, -8.888], [-1.521, 0.612, -8.172], [-4.55, 0.615, -8.12], [-7.61, 0.611, -8.093], [-3.047, 4.841, -7.414], [-6.075, 4.865, -7.395], [-9.109, 4.854, -7.388], [-3.04, 2.928, -7.204], [-9.115, 2.94, -7.184], [-6.075, 2.958, -7.12], [-1.521, 1.953, -6.817], [-4.557, 1.959, -6.792], [-7.596, 1.97, -6.78], [-1.529, 5.187, -6.294], [-7.595, 5.208, -6.28], [-4.549, 5.205, -6.288], [-7.6, 1.473, -5.044], [-4.555, 1.475, -5.048], [-1.519, 1.485, -5.065], [-1.519, 4.751, -4.484], [-7.596, 4.751, -4.484], [-4.557, 4.751, -4.484], [-9.115, 3.757, -4.196], [-6.076, 3.757, -4.196], [-3.038, 3.757, -4.196], [-9.115, 1.848, -3.866], [-6.076, 1.848, -3.866], [-3.038, 1.848, -3.866], [-1.519, 6.085, -3.178], [-7.596, 6.085, -3.178], [-4.557, 6.085, -3.178], [-7.596, 2.013, -2.462], [-4.557, 2.013, -2.462], [-1.519, 2.013, -2.462], [-7.596, 0.123, -1.775], [-4.557, 0.123, -1.775], [-1.519, 0.123, -1.775], [-9.115, 4.341, -1.445], [-6.076, 4.341, -1.445], [-3.038, 4.341, -1.445], [-7.596, 3.348, -1.156], [-4.557, 3.348, -1.156], [-1.519, 3.348, -1.156], [-9.115, 0.476, -0.616], [-6.076, 0.476, -0.616], [-3.038, 0.476, -0.616], [-7.596, 2.88, 0.616], [-4.557, 2.88, 0.616], [-1.519, 2.88, 0.616], [-9.115, 0.008, 1.156], [-6.076, 0.008, 1.156], [-3.038, 0.008, 1.156], [-9.115, 5.143, 1.445], [-6.076, 5.143, 1.445], [-3.038, 5.143, 1.445], [-9.115, 3.233, 1.775], [-6.076, 3.233, 1.775], [-3.038, 3.233, 1.775], [-9.115, 1.343, 2.462], [-6.076, 1.343, 2.462], [-3.038, 1.343, 2.462], [-7.596, 3.399, 3.178], [-4.557, 3.399, 3.178], [-1.519, 3.399, 3.178], [-7.596, 1.509, 3.866], [-4.557, 1.509, 3.866], [-1.519, 1.509, 3.866], [-9.115, 5.727, 4.196], [-6.076, 5.727, 4.196], [-3.038, 5.727, 4.196], [-7.596, 4.734, 4.484], [-4.557, 4.734, 4.484], [-1.519, 4.734, 4.484], [-9.115, 1.877, 5.034], [-6.074, 1.871, 5.027], [-3.039, 1.867, 5.038], [-7.6, 4.273, 6.258], [-4.551, 4.28, 6.264], [-1.52, 4.277, 6.274], [-6.07, 1.395, 6.786], [-9.117, 1.412, 6.802], [-3.034, 1.41, 6.811], [-1.514, 0.411, 7.122], [-7.597, 0.424, 7.131], [-4.554, 0.42, 7.17], [-6.072, 4.622, 7.383], [-9.121, 4.638, 7.409], [-3.035, 4.627, 7.42], [-6.058, 2.731, 8.081], [-3.046, 2.752, 8.109], [-9.112, 2.743, 8.121], [-7.592, 4.787, 8.78], [-4.567, 4.816, 8.836], [-1.476, 4.813, 8.89], [-7.601, 2.907, 9.47], [-4.569, 2.931, 9.512], [-1.515, 2.936, 9.585], [-1.525, 1.014, 9.852], [-7.536, 0.97, 9.916], [-4.512, 0.996, 10.082], [-7.534, 6.032, 10.105], [-4.484, 6.072, 10.176], [-1.538, 6.16, 10.182], [-6.127, 3.239, 10.634], [-3.044, 3.327, 10.679], [-9.058, 3.057, 10.785], [-7.757, 5.574, 11.888], [-10.588, 5.953, 12.028], [-4.431, 5.929, 12.052], [-7.288, 1.432, 12.2], [-3.511, 1.998, 12.313], [-5.965, 4.436, 12.515], [-9.436, 4.202, 12.582], [-5.476, 2.368, 13.156], [-2.933, 5.679, 13.685], [-2.218, 3.444, 13.96], [-5.426, 1.843, 15.121], [-2.533, 2.815, 15.493], [-8.17, 0.851, 15.563], [-6.102, 4.996, 15.63], [-7.877, 5.975, 17.072], [-0.775, 1.925, 16.89], [-4.249, 3.999, 16.903], [-1.502, 4.96, 17.618], [-3.492, 0.862, 17.673], [-7.168, 2.985, 17.659], [-7.825, 6.005, 20.137], [-0.805, 1.906, 20.089], [-4.305, 3.931, 20.105], [-1.498, 4.895, 20.766], [-3.562, 0.924, 20.829], [-7.112, 2.9, 20.742]]}, "structure_relaxed_in_r2scan": {"lattice_angstrom": [[-1.519, 6.128, 0.0], [-9.115, 0.0, 0.0], [-0.11, 2.743, 37.145]], "species": ["Si", "Si", "Si", "Ca", "O", "Ca", "Ca", "Ca", "Ca", "Ca", "O", "O", "O", "O", "O", "O", "Ga", "Ga", "Ga", "O", "O", "O", "Ga", "Ga", "Ga", "O", "O", "O", "O", "O", "O", "Ga", "Ga", "Ga", "O", "O", "O", "Ga", "Ga", "Ga", "O", "O", "O", "O", "O", "O", "Ga", "Ga", "Ga", "O", "O", "O", "Ga", "Ga", "Ga", "O", "O", "O", "O", "O", "O", "Ga", "Ga", "Ga", "O", "O", "O", "Ga", "Ga", "Ga", "O", "O", "O", "O", "O", "O", "Ga", "Ga", "Ga", "O", "O", "O", "Ga", "Ga", "Ga", "O", "O", "O", "O", "O", "O", "Ga", "Ga", "Ga", "O", "O", "O", "Ga", "Ga", "Ga", "O", "O", "O", "O", "O", "O", "Ga", "Ga", "Ga", "O", "O", "O", "Ga", "Ga", "Ga", "O", "O", "O", "O", "O", "O", "Ga", "Ga", "Ga", "O", "O", "O", "Ga", "Ga", "Ga", "O", "O", "O", "O", "O", "O", "Ca", "Ca", "Ca", "Ca", "O", "Ca", "O", "Ca", "Si", "Si", "Si", "Si", "Si", "Si", "Ca", "Ca", "Ca", "Ca", "Ca", "Ca", "Si", "Si", "Si"], "cartesian_positions_angstrom": [[-3.205, 3.134, -15.118], [-6.724, 5.452, -14.989], [-8.643, 1.223, -14.969], [-9.592, 4.145, -14.285], [-9.078, 0.068, -13.745], [-6.044, 2.922, -13.739], [-3.125, 4.942, -12.752], [-3.22, 1.743, -12.312], [-7.563, 5.635, -12.197], [-8.935, 1.635, -12.107], [-1.531, 3.406, -12.055], [-7.591, 3.477, -11.921], [-4.616, 3.478, -11.961], [-1.535, 0.262, -10.886], [-4.555, 0.265, -10.762], [-7.592, 0.243, -10.719], [-1.516, 3.373, -10.199], [-4.614, 3.343, -10.144], [-7.573, 3.326, -10.087], [-3.047, 2.357, -9.93], [-9.13, 2.343, -9.847], [-6.082, 2.374, -9.674], [-3.033, 0.429, -9.565], [-9.121, 0.411, -9.501], [-6.074, 0.496, -9.456], [-1.536, 4.686, -8.89], [-4.551, 4.706, -8.879], [-7.598, 4.713, -8.848], [-1.519, 0.606, -8.148], [-4.55, 0.611, -8.095], [-7.614, 0.606, -8.077], [-3.047, 4.847, -7.427], [-6.076, 4.868, -7.406], [-9.111, 4.861, -7.4], [-3.04, 2.936, -7.153], [-9.116, 2.948, -7.13], [-6.078, 2.966, -7.058], [-1.52, 1.948, -6.823], [-4.56, 1.958, -6.798], [-7.597, 1.963, -6.788], [-1.53, 5.187, -6.279], [-7.597, 5.21, -6.262], [-4.548, 5.203, -6.273], [-7.6, 1.487, -5.026], [-4.554, 1.491, -5.031], [-1.519, 1.499, -5.047], [-1.519, 4.751, -4.484], [-7.596, 4.751, -4.484], [-4.557, 4.751, -4.484], [-9.115, 3.757, -4.196], [-6.076, 3.757, -4.196], [-3.038, 3.757, -4.196], [-9.115, 1.848, -3.866], [-6.076, 1.848, -3.866], [-3.038, 1.848, -3.866], [-1.519, 6.085, -3.178], [-7.596, 6.085, -3.178], [-4.557, 6.085, -3.178], [-7.596, 2.013, -2.462], [-4.557, 2.013, -2.462], [-1.519, 2.013, -2.462], [-7.596, 0.123, -1.775], [-4.557, 0.123, -1.775], [-1.519, 0.123, -1.775], [-9.115, 4.341, -1.445], [-6.076, 4.341, -1.445], [-3.038, 4.341, -1.445], [-7.596, 3.348, -1.156], [-4.557, 3.348, -1.156], [-1.519, 3.348, -1.156], [-9.115, 0.476, -0.616], [-6.076, 0.476, -0.616], [-3.038, 0.476, -0.616], [-7.596, 2.88, 0.616], [-4.557, 2.88, 0.616], [-1.519, 2.88, 0.616], [-9.115, 0.008, 1.156], [-6.076, 0.008, 1.156], [-3.038, 0.008, 1.156], [-9.115, 5.143, 1.445], [-6.076, 5.143, 1.445], [-3.038, 5.143, 1.445], [-9.115, 3.233, 1.775], [-6.076, 3.233, 1.775], [-3.038, 3.233, 1.775], [-9.115, 1.343, 2.462], [-6.076, 1.343, 2.462], [-3.038, 1.343, 2.462], [-7.596, 3.399, 3.178], [-4.557, 3.399, 3.178], [-1.519, 3.399, 3.178], [-7.596, 1.509, 3.866], [-4.557, 1.509, 3.866], [-1.519, 1.509, 3.866], [-9.115, 5.727, 4.196], [-6.076, 5.727, 4.196], [-3.038, 5.727, 4.196], [-7.596, 4.734, 4.484], [-4.557, 4.734, 4.484], [-1.519, 4.734, 4.484], [-9.115, 1.862, 5.019], [-6.075, 1.854, 5.013], [-3.04, 1.853, 5.021], [-7.6, 4.267, 6.244], [-4.551, 4.275, 6.251], [-1.519, 4.275, 6.261], [-6.072, 1.39, 6.791], [-9.118, 1.406, 6.806], [-3.035, 1.403, 6.812], [-1.515, 0.4, 7.075], [-7.598, 0.413, 7.094], [-4.554, 0.406, 7.119], [-6.071, 4.61, 7.396], [-9.122, 4.627, 7.419], [-3.035, 4.62, 7.436], [-6.061, 2.726, 8.07], [-3.046, 2.746, 8.092], [-9.109, 2.739, 8.107], [-7.6, 4.792, 8.761], [-4.562, 4.817, 8.816], [-1.486, 4.813, 8.869], [-7.608, 2.91, 9.491], [-4.574, 2.925, 9.528], [-1.519, 2.922, 9.586], [-1.526, 1.0, 9.818], [-7.545, 0.976, 9.917], [-4.52, 0.986, 10.042], [-7.544, 6.033, 10.105], [-4.49, 6.07, 10.184], [-1.542, 6.155, 10.193], [-6.127, 3.269, 10.616], [-3.048, 3.3, 10.659], [-9.079, 3.074, 10.761], [-7.768, 5.551, 11.868], [-10.604, 5.954, 12.027], [-4.426, 5.925, 12.042], [-7.287, 1.399, 12.245], [-3.482, 2.007, 12.354], [-5.969, 4.445, 12.545], [-9.457, 4.2, 12.596], [-5.471, 2.36, 13.12], [-2.936, 5.683, 13.745], [-2.224, 3.448, 13.927], [-5.413, 1.858, 15.102], [-2.541, 2.812, 15.463], [-8.145, 0.835, 15.528], [-6.108, 4.985, 15.614], [-7.88, 5.956, 17.023], [-0.754, 1.936, 16.883], [-4.242, 4.018, 16.894], [-1.505, 4.95, 17.597], [-3.473, 0.86, 17.639], [-7.166, 2.974, 17.643], [-7.822, 6.035, 20.043], [-0.802, 1.901, 20.006], [-4.298, 3.927, 20.061], [-1.482, 4.873, 20.733], [-3.552, 0.911, 20.776], [-7.109, 2.927, 20.743]]}}, {"contact_face": "(110)", "contact_strains_percent": [4.8, 4.6], "area_angstrom2": 74.5, "formula": "Ca26Ga64O104Si18", "electron_barrier_eV": -0.09, "hole_barrier_eV": 4.28, "interface_energy_J_per_m2": -2.55, "k_mesh": [4, 2, 1], "largest_force_eV_per_angstrom": 0.061, "relaxation_settled": true, "thickest_mixed_layer_angstrom": 0.0, "contact_atoms": 44, "contact_atoms_over_3.6_angstrom_from_the_semiconductors": 28, "structure_from_the_learned_potential": {"lattice_angstrom": [[-6.077, 0.0, 0.0], [0.0, -12.256, 0.0], [-2.644, 5.161, 38.361]], "species": ["Si", "Si", "Si", "Si", "Si", "Si", "Ca", "Ca", "Ca", "Ca", "Ca", "Ca", "Ca", "O", "O", "O", "O", "O", "O", "O", "O", "Ga", "Ga", "Ga", "Ga", "O", "O", "O", "O", "Ga", "Ga", "Ga", "Ga", "O", "O", "O", "O", "O", "O", "O", "O", "Ga", "Ga", "Ga", "Ga", "O", "O", "O", "O", "Ga", "Ga", "Ga", "Ga", "O", "O", "O", "O", "O", "O", "O", "O", "Ga", "Ga", "Ga", "Ga", "O", "O", "O", "O", "Ga", "Ga", "Ga", "Ga", "O", "O", "O", "O", "O", "O", "O", "O", "Ga", "Ga", "Ga", "Ga", "O", "O", "O", "O", "Ga", "Ga", "Ga", "Ga", "O", "O", "O", "O", "O", "O", "O", "O", "Ga", "Ga", "Ga", "Ga", "O", "O", "O", "O", "Ga", "Ga", "Ga", "Ga", "O", "O", "O", "O", "O", "O", "O", "O", "Ga", "Ga", "Ga", "Ga", "O", "O", "O", "O", "Ga", "Ga", "Ga", "Ga", "O", "O", "O", "O", "O", "O", "O", "O", "Ga", "Ga", "Ga", "Ga", "O", "O", "O", "O", "Ga", "Ga", "Ga", "Ga", "O", "O", "O", "O", "O", "O", "O", "O", "Ga", "Ga", "Ga", "Ga", "O", "O", "O", "O", "Ga", "Ga", "Ga", "Ga", "O", "O", "O", "O", "O", "O", "O", "O", "Ca", "Ca", "Ca", "Ca", "Ca", "Ca", "Ca", "Si", "Si", "Si", "Si", "Si", "Si", "Ca", "Ca", "Ca", "Ca", "Ca", "Ca", "Si", "Si", "Si", "Si", "Si", "Si", "Ca", "Ca", "Ca", "Ca", "Ca", "Ca"], "cartesian_positions_angstrom": [[-2.743, -0.96, -15.318], [-2.616, -9.096, -15.305], [-2.691, -5.041, -15.085], [-1.257, -2.973, -15.007], [-1.152, -7.009, -14.988], [-1.318, -11.245, -14.807], [-0.066, -9.082, -13.238], [-4.598, -1.196, -12.735], [-3.057, -7.327, -12.735], [-1.503, -1.182, -12.599], [-1.49, -4.436, -12.251], [-4.576, -4.442, -12.202], [-2.974, -10.519, -12.167], [-3.078, -2.646, -11.907], [-4.476, -8.786, -11.904], [-6.044, -2.644, -11.834], [-1.629, -8.717, -11.814], [-3.045, -5.796, -10.974], [-4.485, -12.13, -10.891], [-6.066, -5.734, -10.877], [-1.579, -12.108, -10.8], [-4.581, -8.96, -10.091], [-3.045, -2.761, -10.043], [-1.498, -8.968, -10.024], [-6.068, -2.819, -9.974], [-1.539, -3.793, -9.877], [-4.534, -3.806, -9.844], [-3.047, -9.97, -9.841], [-6.07, -9.969, -9.809], [-6.058, -11.861, -9.684], [-1.502, -5.717, -9.565], [-4.572, -5.726, -9.547], [-3.034, -11.869, -9.475], [-4.555, -7.553, -8.917], [-1.515, -7.539, -8.887], [-6.07, -1.399, -8.861], [-3.043, -1.444, -8.814], [-3.035, -5.524, -8.185], [-4.555, -11.657, -8.15], [-6.076, -5.522, -8.15], [-1.526, -11.655, -8.124], [-3.036, -7.385, -7.396], [-0.003, -7.384, -7.381], [-1.515, -1.238, -7.37], [-4.561, -1.245, -7.372], [-1.512, -3.181, -7.191], [-4.564, -3.183, -7.18], [-3.037, -9.3, -7.182], [-0.003, -9.296, -7.165], [-4.559, -10.305, -6.824], [-3.037, -4.174, -6.826], [-1.52, -10.308, -6.811], [-0.001, -4.18, -6.801], [-4.554, -7.033, -6.286], [-3.04, -0.914, -6.263], [-1.523, -7.029, -6.279], [0.002, -0.911, -6.266], [-4.558, -10.764, -5.064], [-3.038, -4.639, -5.068], [-1.52, -10.766, -5.054], [-0.001, -4.65, -5.053], [-4.557, -7.505, -4.484], [-3.038, -1.377, -4.484], [-1.519, -7.505, -4.484], [0.0, -1.377, -4.484], [-4.557, -2.371, -4.196], [-3.038, -8.498, -4.196], [-1.519, -2.371, -4.196], [0.0, -8.498, -4.196], [-4.557, -4.28, -3.866], [-3.038, -10.408, -3.866], [-1.519, -4.28, -3.866], [0.0, -10.408, -3.866], [-4.557, -6.171, -3.178], [-3.038, -0.043, -3.178], [-1.519, -6.171, -3.178], [0.0, -0.043, -3.178], [-4.557, -10.242, -2.462], [-3.038, -4.115, -2.462], [-1.519, -10.242, -2.462], [0.0, -4.115, -2.462], [-4.557, -12.133, -1.775], [-3.038, -6.005, -1.775], [-1.519, -12.133, -1.775], [0.0, -6.005, -1.775], [-4.557, -1.787, -1.445], [-3.038, -7.915, -1.445], [-1.519, -1.787, -1.445], [0.0, -7.915, -1.445], [-4.557, -8.908, -1.156], [-3.038, -2.78, -1.156], [-1.519, -8.908, -1.156], [0.0, -2.78, -1.156], [-4.557, -5.652, -0.616], [-3.038, -11.78, -0.616], [-1.519, -5.652, -0.616], [0.0, -11.78, -0.616], [-4.557, -9.376, 0.616], [-3.038, -3.248, 0.616], [-1.519, -9.376, 0.616], [0.0, -3.248, 0.616], [-4.557, -6.119, 1.156], [-3.038, -12.247, 1.156], [-1.519, -6.119, 1.156], [0.0, -12.247, 1.156], [-4.557, -0.985, 1.445], [-3.038, -7.113, 1.445], [-1.519, -0.985, 1.445], [0.0, -7.113, 1.445], [-4.557, -2.894, 1.775], [-3.038, -9.022, 1.775], [-1.519, -2.894, 1.775], [0.0, -9.022, 1.775], [-4.557, -4.785, 2.462], [-3.038, -10.913, 2.462], [-1.519, -4.785, 2.462], [0.0, -10.913, 2.462], [-4.557, -8.857, 3.178], [-3.038, -2.729, 3.178], [-1.519, -8.857, 3.178], [0.0, -2.729, 3.178], [-4.557, -10.747, 3.866], [-3.038, -4.619, 3.866], [-1.519, -10.747, 3.866], [0.0, -4.619, 3.866], [-4.557, -0.401, 4.196], [-3.038, -6.529, 4.196], [-1.519, -0.401, 4.196], [0.0, -6.529, 4.196], [-4.557, -7.522, 4.484], [-3.038, -1.394, 4.484], [-1.519, -7.522, 4.484], [0.0, -1.394, 4.484], [-4.557, -4.248, 5.054], [-3.037, -10.389, 5.062], [-1.518, -4.257, 5.064], [-0.001, -10.387, 5.059], [-4.557, -7.991, 6.27], [-3.035, -1.856, 6.288], [-1.518, -7.992, 6.262], [-0.006, -1.858, 6.285], [-4.555, -4.726, 6.799], [-1.516, -4.725, 6.816], [-6.075, -10.847, 6.816], [-3.037, -10.849, 6.82], [-4.558, -11.855, 7.149], [-3.04, -5.723, 7.178], [-6.07, -5.72, 7.187], [-1.517, -11.844, 7.198], [-6.075, -7.665, 7.374], [-4.56, -1.5, 7.383], [-3.038, -7.666, 7.374], [-1.519, -1.498, 7.401], [-4.559, -3.371, 8.139], [-0.004, -9.506, 8.143], [-3.029, -9.505, 8.145], [-1.518, -3.37, 8.164], [-1.516, -7.474, 8.808], [-4.552, -7.504, 8.869], [-6.072, -1.345, 8.907], [-3.037, -1.334, 8.918], [-1.512, -9.311, 9.498], [-3.055, -3.168, 9.515], [-6.061, -3.173, 9.541], [-4.554, -9.313, 9.669], [-4.548, -11.199, 9.785], [-3.025, -5.096, 9.825], [-0.018, -5.1, 9.851], [-1.516, -11.208, 9.908], [-4.558, -6.08, 9.976], [-1.523, -6.13, 10.0], [-6.035, -12.199, 10.094], [-3.071, -12.204, 10.133], [-0.048, -9.046, 10.844], [-2.972, -9.057, 10.848], [-4.554, -3.162, 10.87], [-1.516, -3.102, 10.912], [-1.548, -6.256, 11.861], [-4.55, -6.208, 11.864], [-0.023, -0.158, 11.9], [-2.997, -0.151, 11.943], [-3.041, -4.434, 12.145], [-6.061, -4.471, 12.216], [-1.463, -10.662, 12.252], [-3.097, -7.715, 12.585], [-6.067, -7.69, 12.626], [-1.484, -1.59, 12.661], [-4.595, -12.207, 13.494], [-1.478, -3.895, 14.802], [-1.518, -8.098, 15.017], [-1.506, -12.075, 15.083], [-0.036, -10.059, 15.203], [-0.118, -5.996, 15.27], [-0.096, -1.869, 15.384], [-3.158, -1.913, 16.52], [-3.177, -5.975, 16.444], [-3.192, -10.056, 16.533], [-0.386, -3.966, 17.66], [-0.355, -8.002, 17.72], [-0.339, -12.11, 17.765], [-3.399, -3.945, 18.87], [-3.403, -8.021, 18.924], [-3.392, -12.108, 18.966], [-2.003, -1.898, 19.424], [-2.03, -5.988, 19.434], [-1.997, -10.064, 19.434], [-5.021, -1.907, 20.674], [-5.029, -5.976, 20.691], [-5.04, -10.073, 20.658], [-2.204, -3.938, 21.735], [-2.254, -8.031, 21.856], [-2.174, -12.082, 21.908]]}, "structure_relaxed_in_r2scan": {"lattice_angstrom": [[-6.077, 0.0, 0.0], [0.0, -12.256, 0.0], [-2.671, 5.093, 38.373]], "species": ["Si", "Si", "Si", "Si", "Si", "Si", "Ca", "Ca", "Ca", "Ca", "Ca", "Ca", "Ca", "O", "O", "O", "O", "O", "O", "O", "O", "Ga", "Ga", "Ga", "Ga", "O", "O", "O", "O", "Ga", "Ga", "Ga", "Ga", "O", "O", "O", "O", "O", "O", "O", "O", "Ga", "Ga", "Ga", "Ga", "O", "O", "O", "O", "Ga", "Ga", "Ga", "Ga", "O", "O", "O", "O", "O", "O", "O", "O", "Ga", "Ga", "Ga", "Ga", "O", "O", "O", "O", "Ga", "Ga", "Ga", "Ga", "O", "O", "O", "O", "O", "O", "O", "O", "Ga", "Ga", "Ga", "Ga", "O", "O", "O", "O", "Ga", "Ga", "Ga", "Ga", "O", "O", "O", "O", "O", "O", "O", "O", "Ga", "Ga", "Ga", "Ga", "O", "O", "O", "O", "Ga", "Ga", "Ga", "Ga", "O", "O", "O", "O", "O", "O", "O", "O", "Ga", "Ga", "Ga", "Ga", "O", "O", "O", "O", "Ga", "Ga", "Ga", "Ga", "O", "O", "O", "O", "O", "O", "O", "O", "Ga", "Ga", "Ga", "Ga", "O", "O", "O", "O", "Ga", "Ga", "Ga", "Ga", "O", "O", "O", "O", "O", "O", "O", "O", "Ga", "Ga", "Ga", "Ga", "O", "O", "O", "O", "Ga", "Ga", "Ga", "Ga", "O", "O", "O", "O", "O", "O", "O", "O", "Ca", "Ca", "Ca", "Ca", "Ca", "Ca", "Ca", "Si", "Si", "Si", "Si", "Si", "Si", "Ca", "Ca", "Ca", "Ca", "Ca", "Ca", "Si", "Si", "Si", "Si", "Si", "Si", "Ca", "Ca", "Ca", "Ca", "Ca", "Ca"], "cartesian_positions_angstrom": [[-2.742, -0.868, -15.263], [-2.604, -9.058, -15.272], [-2.732, -4.972, -15.047], [-1.254, -2.921, -15.01], [-1.158, -6.921, -15.0], [-1.239, -11.181, -14.819], [-0.036, -8.977, -13.262], [-4.605, -1.215, -12.773], [-3.036, -7.303, -12.751], [-1.502, -1.175, -12.585], [-1.494, -4.432, -12.295], [-4.58, -4.453, -12.216], [-2.96, -10.484, -12.261], [-3.083, -2.65, -11.884], [-4.461, -8.753, -11.892], [-6.044, -2.649, -11.814], [-1.609, -8.702, -11.814], [-3.044, -5.813, -10.917], [-4.49, -12.146, -10.876], [-6.065, -5.751, -10.845], [-1.576, -12.116, -10.777], [-4.574, -8.966, -10.101], [-3.048, -2.783, -10.038], [-1.497, -8.978, -10.04], [-6.072, -2.831, -9.977], [-1.54, -3.803, -9.851], [-4.539, -3.816, -9.818], [-3.044, -9.977, -9.85], [-6.064, -9.97, -9.787], [-6.054, -11.863, -9.704], [-1.506, -5.73, -9.584], [-4.571, -5.736, -9.552], [-3.04, -11.87, -9.506], [-4.559, -7.566, -8.89], [-1.515, -7.554, -8.871], [-6.072, -1.408, -8.844], [-3.044, -1.451, -8.805], [-3.038, -5.534, -8.158], [-4.55, -11.662, -8.137], [-6.078, -5.531, -8.127], [-1.538, -11.661, -8.109], [-3.037, -7.387, -7.407], [-0.003, -7.387, -7.396], [-1.516, -1.234, -7.386], [-4.562, -1.243, -7.387], [-1.514, -3.176, -7.14], [-4.564, -3.179, -7.131], [-3.039, -9.3, -7.142], [-0.004, -9.298, -7.117], [-4.56, -10.311, -6.832], [-3.037, -4.181, -6.828], [-1.522, -10.314, -6.818], [-0.002, -4.187, -6.806], [-4.555, -7.043, -6.272], [-3.042, -0.917, -6.254], [-1.524, -7.04, -6.268], [0.001, -0.91, -6.256], [-4.557, -10.753, -5.047], [-3.038, -4.628, -5.047], [-1.52, -10.755, -5.038], [-0.001, -4.637, -5.034], [-4.557, -7.505, -4.484], [-3.038, -1.377, -4.484], [-1.519, -7.505, -4.484], [0.0, -1.377, -4.484], [-4.557, -2.371, -4.196], [-3.038, -8.498, -4.196], [-1.519, -2.371, -4.196], [0.0, -8.498, -4.196], [-4.557, -4.28, -3.866], [-3.038, -10.408, -3.866], [-1.519, -4.28, -3.866], [0.0, -10.408, -3.866], [-4.557, -6.171, -3.178], [-3.038, -0.043, -3.178], [-1.519, -6.171, -3.178], [0.0, -0.043, -3.178], [-4.557, -10.242, -2.462], [-3.038, -4.115, -2.462], [-1.519, -10.242, -2.462], [0.0, -4.115, -2.462], [-4.557, -12.133, -1.775], [-3.038, -6.005, -1.775], [-1.519, -12.133, -1.775], [0.0, -6.005, -1.775], [-4.557, -1.787, -1.445], [-3.038, -7.915, -1.445], [-1.519, -1.787, -1.445], [0.0, -7.915, -1.445], [-4.557, -8.908, -1.156], [-3.038, -2.78, -1.156], [-1.519, -8.908, -1.156], [0.0, -2.78, -1.156], [-4.557, -5.652, -0.616], [-3.038, -11.78, -0.616], [-1.519, -5.652, -0.616], [0.0, -11.78, -0.616], [-4.557, -9.376, 0.616], [-3.038, -3.248, 0.616], [-1.519, -9.376, 0.616], [0.0, -3.248, 0.616], [-4.557, -6.119, 1.156], [-3.038, -12.247, 1.156], [-1.519, -6.119, 1.156], [0.0, -12.247, 1.156], [-4.557, -0.985, 1.445], [-3.038, -7.113, 1.445], [-1.519, -0.985, 1.445], [0.0, -7.113, 1.445], [-4.557, -2.894, 1.775], [-3.038, -9.022, 1.775], [-1.519, -2.894, 1.775], [0.0, -9.022, 1.775], [-4.557, -4.785, 2.462], [-3.038, -10.913, 2.462], [-1.519, -4.785, 2.462], [0.0, -10.913, 2.462], [-4.557, -8.857, 3.178], [-3.038, -2.729, 3.178], [-1.519, -8.857, 3.178], [0.0, -2.729, 3.178], [-4.557, -10.747, 3.866], [-3.038, -4.619, 3.866], [-1.519, -10.747, 3.866], [0.0, -4.619, 3.866], [-4.557, -0.401, 4.196], [-3.038, -6.529, 4.196], [-1.519, -0.401, 4.196], [0.0, -6.529, 4.196], [-4.557, -7.522, 4.484], [-3.038, -1.394, 4.484], [-1.519, -7.522, 4.484], [0.0, -1.394, 4.484], [-4.558, -4.261, 5.034], [-3.036, -10.402, 5.042], [-1.519, -4.268, 5.044], [-0.001, -10.4, 5.04], [-4.557, -7.991, 6.257], [-3.032, -1.849, 6.275], [-1.518, -7.989, 6.25], [-0.002, -1.852, 6.273], [-4.557, -4.715, 6.806], [-1.519, -4.716, 6.822], [-6.074, -10.844, 6.821], [-3.036, -10.847, 6.825], [-4.556, -11.858, 7.103], [-3.042, -5.724, 7.128], [-6.072, -5.722, 7.134], [-1.515, -11.851, 7.15], [-6.074, -7.664, 7.386], [-4.556, -1.502, 7.402], [-3.039, -7.665, 7.385], [-1.516, -1.504, 7.415], [-4.552, -3.366, 8.124], [-0.01, -9.501, 8.123], [-3.022, -9.5, 8.121], [-1.517, -3.363, 8.147], [-1.517, -7.461, 8.792], [-4.555, -7.491, 8.844], [-6.067, -1.34, 8.891], [-3.038, -1.327, 8.897], [-1.519, -9.307, 9.511], [-3.046, -3.163, 9.534], [-6.052, -3.168, 9.574], [-4.564, -9.308, 9.678], [-4.552, -11.197, 9.761], [-3.01, -5.093, 9.811], [-0.002, -5.093, 9.831], [-1.518, -11.2, 9.894], [-4.546, -6.072, 9.983], [-1.504, -6.119, 10.008], [-6.04, -12.191, 10.102], [-3.07, -12.192, 10.137], [-0.058, -9.025, 10.809], [-2.988, -9.038, 10.807], [-4.539, -3.151, 10.849], [-1.508, -3.089, 10.878], [-1.518, -6.266, 11.847], [-4.531, -6.222, 11.841], [-0.024, -0.167, 11.89], [-2.998, -0.158, 11.928], [-3.03, -4.441, 12.17], [-6.042, -4.49, 12.295], [-1.454, -10.681, 12.311], [-3.067, -7.72, 12.584], [-6.021, -7.726, 12.673], [-1.49, -1.6, 12.672], [-4.581, -12.212, 13.494], [-1.504, -3.912, 14.791], [-1.538, -8.137, 15.005], [-1.499, -12.091, 15.076], [-0.026, -10.084, 15.213], [-0.14, -6.005, 15.254], [-0.067, -1.897, 15.362], [-3.175, -1.927, 16.507], [-3.224, -5.999, 16.438], [-3.227, -10.075, 16.542], [-0.396, -3.975, 17.65], [-0.371, -8.023, 17.704], [-0.335, -12.118, 17.759], [-3.407, -3.96, 18.87], [-3.423, -8.034, 18.937], [-3.401, -12.12, 18.972], [-2.01, -1.909, 19.422], [-2.04, -5.997, 19.43], [-2.006, -10.076, 19.437], [-5.044, -1.9, 20.687], [-5.046, -5.992, 20.705], [-5.079, -10.089, 20.669], [-2.202, -3.944, 21.737], [-2.267, -8.056, 21.855], [-2.187, -12.089, 21.896]]}}], "notes_on_the_results": {"notes": ["in cell 1 one or more of the contact's atoms have at least four O neighbours, as in their oxide, which the mixed layer's thickness can miss; the barrier is that of this reacted interface", "in cells 1 and 2 the two interfaces together hold much more O than the semiconductor's formula gives, as the search could add and remove atoms; a real contact with less O to draw on could have another barrier", "at electron barriers under 0.31 eV the Fermi level is inside r²SCAN's own conduction band, whose electrons may hold the barrier up", "in 1 of its 2 cells the two crystals have mixed, so the interface isn't abrupt: the barrier there is that of the mixed layer found, and not of the contact's own crystal and face, and the interface energy includes the heat of that reaction, as far as this thin cell and short search let it go", "the search could add or remove atoms at the chemical potentials given, as if from a reservoir, and the interface energy includes what that gained; had the two crystals been their only source, with pure elements left over, the same cells would give −0.73 J/m², or less if those elements reacted in turn", "the valence edge is the highest level on the k-mesh, without spin–orbit coupling, so the gap and the hole barrier may be a little over this method's converged values"]}, "run_times": ["structure search with the learned potential PET-MAD, 3 runs (159 to 220 atoms): 943 to 1,238 s each on 16 vCPUs (AMD EPYC).", "r²SCAN relaxation, 2 runs (159 to 212 atoms): 151 to 309 s each on 16 vCPUs (AMD EPYC).", "r²SCAN single point (159 atoms): 524 s on 16 vCPUs (AMD EPYC).", "r²SCAN single point (212 atoms): 152 s on 16 vCPUs (AMD EPYC)."]}